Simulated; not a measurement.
{"formula": "Sc2ZnAl", "space_group": "Fm-3m", "property": "Bader charges", "method": {"name": "r²SCAN, with Bader's analysis of the density", "program": "our DFT code", "known_error": "In our tests on over 100 crystals, our DFT code's and VASP's mean charges of an element differed by 0.01 e in the median, and by about 0.3 e at most, in perchlorates, where our DFT code's match a calculation with all the electrons."}, "notes": ["A Bader charge is not an oxidation state: in a salt it's usually smaller, and in an alloy it also counts how the atoms share the space.", "Our own script averages the atoms' charges, and gives any maximum of the density on a bond between two like atoms of a non-metal or metalloid to those atoms.", "Electrons between the atoms, as in an electride, count as an atom's unless the density has a maximum there."], "values": {"mean_charges_e": {"Sc": 1.36, "Zn": -1.2, "Al": -1.53}, "mean_basin_volumes_Å3": {"Sc": 12.5, "Zn": 23.3, "Al": 27.4}}, "structure": {"cell": {"a": 6.717}, "sites": [["Sc", "8c", 0.25, 0.25, 0.25], ["Zn", "4a", 0, 0, 0], ["Al", "4b", 0.5, 0.5, 0.5]], "relaxed_in": "r²SCAN", "starting_structure": "a calculated one from the Materials Project"}, "ground_state": {"method": "r²SCAN", "program": "our DFT code", "energy_above_hull_meV_per_atom": 0, "magnetic_order": "none"}, "run_times": {"this_property": ["Our DFT code, r²SCAN single point with Bader charges (4 atoms, 14×14×14 k-mesh): 8 s on 4 vCPUs (AMD EPYC)."]}}